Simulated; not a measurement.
{"formula": "TaMnIrPt", "space_group": "Pmmm", "property": "Bader charges", "method": {"name": "r²SCAN, with Bader's analysis of the density", "program": "our DFT code", "known_error": "In our tests on over 100 crystals, our DFT code's and VASP's mean charges of an element differed by 0.01 e in the median, and by about 0.3 e at most, in perchlorates, where our DFT code's match a calculation with all the electrons."}, "notes": ["A Bader charge is not an oxidation state: in a salt it's usually smaller, and in an alloy it also counts how the atoms share the space.", "Our own script averages the atoms' charges, and gives any maximum of the density on a bond between two like atoms of a non-metal or metalloid to those atoms.", "Electrons between the atoms, as in an electride, count as an atom's unless the density has a maximum there.", "The values leave out spin–orbit coupling.", "The remaining notes are on the crystal's structure and ground state.", "r²SCAN can give a metal moments that are too large, or that the real one lacks, and can choose the wrong order."], "structure": {"cell": {"a": 3.879, "b": 3.816, "c": 4.036}, "sites": [["Ta", "1a", 0, 0, 0], ["Mn", "1d", 0.5, 0, 0.5], ["Ir", "1f", 0.5, 0.5, 0], ["Pt", "1g", 0, 0.5, 0.5]], "relaxed_in": "r²SCAN", "starting_structure": "a calculated one from the Alexandria database"}, "values": {"mean_charges_e": {"Ta": 1.5, "Mn": 0.68, "Ir": -1.05, "Pt": -1.12}, "mean_basin_volumes_Å3": {"Ta": 12.5, "Mn": 10.4, "Ir": 18.4, "Pt": 18.4}}, "ground_state": {"method": "r²SCAN", "program": "our DFT code", "energy_above_hull_meV_per_atom": 91, "magnetic_order": "ferromagnetic"}, "run_times": {"this_property": ["Our DFT code, r²SCAN single point with Bader charges (4 atoms, 3,456 k-points, spin-polarised): 32 s on 16 vCPUs (AMD EPYC)."]}}